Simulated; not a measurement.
{"formula": "Na2Te", "space_group": "Fm-3m", "property": "an insulator's optical gap, which is its quasiparticle gap less the exciton's binding", "method": {"name": "G₀W₀ with the Bethe–Salpeter equation, starting from the crystal as relaxed in r²SCAN+rVV10", "program": "dft", "as_run": ["Optical gap by G₀W₀ and the Bethe–Salpeter equation, in the DFT code, from r²SCAN's states on its structure from r²SCAN+rVV10. Spin–orbit coupling, phonons and the ions' screening are left out."], "by_quantity": ["optical gap: G₀W₀ and the Bethe–Salpeter equation, for the lowest exciton, which may be dark or indirect"], "in_general": "The lowest singlet exciton's binding energy is taken off G₀W₀'s gap from r²SCAN, which copper can make 1 eV too low. Spin–orbit coupling, phonons and the ions' screening are left out. The result missed 45 measured optical gaps above 3 eV by 0.4 eV on average, against HSE06's 0.8. It was 0.3 eV too high in d⁰ and f⁰ oxides under 5 eV, probably partly because our basis is incomplete, and averaged 0.3 too low above 5 eV. The DFT code calculates the quasiparticle levels and solves the equation. Our own scripts extrapolate both in k-points and basis, subtract the binding from the gap, and use the Wannier–Mott formula for an exciton that is too wide.", "caveats": ["No parameter was fitted to measurement, but r²SCAN is G₀W₀'s usual start here because it came nearest to measured gaps in tests, which may have included this crystal."]}, "notes": ["Optical gap by G₀W₀ and the Bethe–Salpeter equation, in the DFT code, from r²SCAN's states on its structure from r²SCAN+rVV10. Spin–orbit coupling, phonons and the ions' screening are left out."], "structure": {"cell": {"a": 7.239}, "sites": [["Na", "8c", 0.25, 0.25, 0.25], ["Te", "4a", 0, 0, 0]], "relaxed_in": "r²SCAN+rVV10", "starting_structure": "a measured one from the Crystallography Open Database"}, "values": {"optical_gap_by_G₀W₀_and_the_Bethe–Salpeter_equation_in_eV": 3.76, "energy_of_the_lowest_direct_exciton_by_G₀W₀_and_the_Bethe–Salpeter_equation_in_eV": 3.76, "excess_of_the_least_direct_gap_over_the_band_gap_by_G₀W₀_before_the_exciton_in_eV": 0, "binding_energy_of_the_exciton_that_the_optical_gap_counts_in_eV": 0.25, "band_gap_by_G₀W₀_before_the_exciton_in_eV": 4.01, "is_found_to_have_a_dark_or_weak_lowest_exciton_with_no_bright_line_within_0.4_eV_(counted_as_no_if_its_brightness_isn't_calculated)": false}, "notes_on_the_results": {"notes": ["Band gap by G₀W₀: 4.01 eV, direct, at Γ. Other k-points, in another valley or along a flat band, lie so near an edge in energy that whether the gap is direct is too close to tell. Taken at face value, the valence band is 0.02 eV lower at a point near k = (0.21, 0.21, 0.04) than at Γ. Here k is in the reciprocal axes of the conventional cell.", "On r²SCAN's bands, all moved by one shift, the equation binds the lowest singlet exciton by 0.26 eV below the least direct gap, with an electronic permittivity of 3.39 in the random-phase approximation, after numerical corrections to the 0.29 and 0.27 eV that meshes of 1000 and 1728 k-points give. On G₀W₀'s own levels, by a run on a coarse mesh, that becomes 0.25 eV.", "The lowest singlet (3 states alike) is bright.", "Optical gap: 3.76 eV, with a numerical error of about 0.07 eV.", "Spin–orbit coupling narrows r²SCAN's gap by 0.23 eV, which isn't included."], "on_the_method": {"uncertainty_of_the_calculation": {"optical gap": "0.07 eV"}}}, "run_times": {"this_calculation": ["G₀W₀@r²SCAN quasiparticle energies with their ground state, 6 runs (3 atoms): from 4 s (2×2×2 k-mesh, 232 bands, 100 eV screening cutoff) to 4.0 min (2×2×2 k-mesh, 1,740 bands, 400 eV screening cutoff) on 4 vCPUs (AMD EPYC), summing to 5.4 min.", "r²SCAN+rVV10 single point with band energies (3 atoms, 5×5×5 k-mesh, bands at 3 k-points): 2 s on 4 vCPUs (AMD EPYC).", "r²SCAN single point, 2 runs (3 atoms): 1 s (5×5×5 k-mesh) and 1 s (432 k-points) on 4 vCPUs (AMD EPYC).", "r²SCAN single point with band energies, 4 runs (3 atoms): from 1 s (5×5×5 k-mesh, bands at 29 k-points) to 3 s (432 k-points, bands at 53 k-points) on 4 vCPUs (AMD EPYC), summing to 6 s.", "r²SCAN DFPT permittivity and Born charges with their ground state (3 atoms, 6×6×6 k-mesh, 6×6×6 k-mesh for the field's response in a reduced basis, 10×10×10 k-mesh for the sum of the electric susceptibility): 24 s on 4 vCPUs (AMD EPYC).", "BSE@r²SCAN singlet and triplet excitons with their ground state and RPA screening, 5 runs (3 atoms): from 3 s (4×4×4 k-mesh, 3 valence and 1 conduction band, 76 empty bands in the screening, 50 eV screening cutoff) to 4.6 min (10×10×10 k-mesh, 3 valence and 1 conduction band, 76 empty bands in the screening, 50 eV screening cutoff) on 16 vCPUs, summing to 7.6 min.", "BSE@G₀W₀@r²SCAN singlet exciton with its quasiparticle energies and ground state (3 atoms, 4×4×4 k-mesh, 3 valence and 1 conduction band, 215 empty bands in the screening, 100 eV screening cutoff): 7 s on 16 vCPUs (AMD EPYC).", "r²SCAN+SOC single point with band energies (3 atoms, 5×5×5 k-mesh, with a search for the band edges over many further k-points): 8 s on 4 vCPUs (AMD EPYC).", "Together these used 2.5 vCPU-hours."]}}